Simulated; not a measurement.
{"formula": "Pb2PtPuO6", "space_group": "C2/m", "property": "magnetic ground state among collinear orders", "method": {"name": "r²SCAN", "program": "dft", "known_error": "On compounds of Ce, Yb and the actinides in our tests, it told rightly whether a magnet has a net moment or is an antiferromagnet in 29 of 41, and gave moments to 30 of 43 that have no magnetic order."}, "notes": ["The moments are spins alone, and a site's is that within a sphere whose radius is about 0.4 of its atom's shortest bond.", "A label such as O1 counts that element's sites, in the structure's order.", "The values with spin–orbit coupling rest on a further run, with no atom moved and the spins started along c. All the others leave it out. A small change in an actinide's spin doesn't show that the coupling matters little.", "A partly filled 5f shell has several states in r²SCAN, and a calculation can end in one that is up to 0.1 eV per atom above the lowest, with another gap and another ranking of the magnetic orders.", "The moments on plutonium are the spins alone, without the orbital moment, which opposes the spin and is usually as large or larger. The real moments on plutonium, and their order, may be quite different, or they may vanish.", "r²SCAN puts the filled 5f levels of plutonium too high and the empty ones too low, so the real gap may be much wider than r²SCAN's, as it was by 1.5 to 2 eV in our tests of three dioxides."], "caution": "Some of these results are doubtful; see the notes after them.", "values": {"magnetic_order": "antiferromagnetic", "kind_of_order_is_decided_in_this_method": true, "net_moment_μB_per_formula_unit": 0.0, "site_moments_μB": {"Pu": [2.0, -2.0], "O1": [0.1, -0.1], "O2": [0.06, -0.06]}, "with_spin_orbit": {"sizes_of_spin_moments_μB": {"Pu": 1.85}}, "without_it_on_the_same_k_points": {"sizes_of_spin_moments_μB": {"Pu": 2.0}}, "list_of_orders": [{"order": "the ground state's order (spins opposed in all of the Pu–Pu pairs at 5.05 Å, none at 5.76 Å and none at 6.15 Å)", "energy_meV_per_magnetic_atom": -4.2}, {"order": "spins opposed in all of the Pu–Pu pairs at 5.05 Å, all at 5.76 Å and half at 6.15 Å", "energy_meV_per_magnetic_atom": -3.0}, {"order": "spins opposed in all of the Pu–Pu pairs at 5.05 Å, none at 5.76 Å and all at 6.15 Å", "energy_meV_per_magnetic_atom": -2.6}, {"order": "spins opposed in none of the Pu–Pu pairs at 5.05 Å, none at 5.76 Å and all at 6.15 Å", "energy_meV_per_magnetic_atom": -2.3}, {"order": "parallel spins", "energy_meV_per_magnetic_atom": 0}]}, "structure": {"cell": {"a": 10.877, "b": 5.755, "c": 5.045, "beta": 107.93}, "sites": [["Pb", "4i", 0.2213, 0, 0.7035], ["Pt", "2a", 0, 0, 0], ["Pu", "2d", 0, 0.5, 0.5], ["O", "4i", 0.3389, 0, 0.2273], ["O", "8j", 0.086, 0.2353, 0.2939]], "relaxed_in": "r²SCAN", "starting_structure": "a calculated one from the Alexandria database"}, "ground_state": {"method": "r²SCAN", "program": "dft", "energy_above_hull_meV_per_atom": 101}, "notes_on_the_results": {"notes": ["By their coarse meshes of k-points, the list's energies can be several meV off.", "Spins are opposed in all of the Pu–Pu pairs at 5.05 Å and in none at 5.76 Å. The spins form alternating (001) layers, 4.8 Å apart.", "This is the lowest state found from seven collinear starts. The list's distances and energies, per Pu, are from rougher runs with fewer k-points, on the structure relaxed from parallel spins. With the full k-points, and relaxed only where that promised a gain, this state lies 4.2 meV per Pu below parallel spins. Relaxing this order promised next to no gain, so its structure is the one to which the parallel start relaxed. The list leaves out further states, from −1.5 up."]}}